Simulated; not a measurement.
{"formula": "AgIn12Bi3", "space_group": "P4/mmm", "property": "Bader charges", "method": {"name": "r²SCAN, with Bader's analysis of the density", "program": "our DFT code", "known_error": "In our tests on over 100 crystals, our DFT code's and VASP's mean charges of an element differed by 0.01 e in the median, and by about 0.3 e at most, in perchlorates, where our DFT code's match a calculation with all the electrons."}, "notes": ["Sites are numbered by element in the order of the structure's list, and are given only where an element's atoms differ by 0.05 e or more.", "A Bader charge is not an oxidation state: in a salt it's usually smaller, and in an alloy it also counts how the atoms share the space.", "Our own script averages the atoms' charges, and gives any maximum of the density on a bond between two like atoms of a non-metal or metalloid to those atoms.", "Electrons between the atoms, as in an electride, count as an atom's unless the density has a maximum there.", "The values leave out spin–orbit coupling."], "caution": "The crystal's structure or ground state is in some doubt; see the notes after the results.", "values": {"mean_charges_e": {"Ag": -0.29, "In": 0.1, "Bi": -0.3}, "charges_of_unlike_sites_e": {"In1": 0.03, "In2": 0.22, "In3": 0.18, "In4": 0.05, "In5": 0.09}, "mean_basin_volumes_Å3": {"Ag": 22.1, "In": 26.1, "Bi": 33.9}}, "structure": {"cell": {"a": 4.434, "c": 22.213}, "sites": [["Ag", "1a", 0, 0, 0], ["In", "1c", 0.5, 0.5, 0], ["In", "1d", 0.5, 0.5, 0.5], ["In", "2h", 0.5, 0.5, 0.2158], ["In", "4i", 0, 0.5, 0.1047], ["In", "4i", 0, 0.5, 0.3713], ["Bi", "1b", 0, 0, 0.5], ["Bi", "2g", 0, 0, 0.2608]], "relaxed_in": "r²SCAN", "starting_structure": "a calculated one from the Alexandria database"}, "ground_state": {"method": "r²SCAN", "program": "our DFT code", "energy_above_hull_meV_per_atom": 82, "magnetic_order": "none"}, "notes_on_the_results": {"notes": ["The remaining notes are on the crystal's structure and ground state.", "The crystal's relaxation moved far from the starting structure."]}, "run_times": {"this_property": ["Our DFT code, r²SCAN single point with Bader charges (16 atoms, 256 k-points): 26 s on 16 vCPUs (Intel Xeon)."]}}